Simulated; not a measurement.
{"formula": "Cu3PuSe3", "space_group": "R-3", "property": "refractive index and optical absorption", "method": {"name": "r²SCAN by independent particles, moved to HSE06's gap, without excitons, local fields, phonons or spin–orbit coupling", "program": "dft", "known_error": "We have no test on magnets, and in our tests on 54 other crystals with direct gaps over 1.2 eV, it missed the refractive index measured below the gap by 3% on average."}, "notes": ["Spin–orbit coupling, which is left out, splits a partly filled f shell, and may change the gap and this spectrum markedly.", "The onsets share the error of HSE06's gap. We have no test on such magnets, and in our tests on four magnetic dioxides of actinides HSE06 missed the measured gap by 0.3 eV on average.", "The remaining notes are on the crystal's structure and ground state.", "A partly filled 5f shell has several states in r²SCAN, and a calculation can end in one that is up to 0.1 eV per atom above the lowest, with another gap and another ranking of the magnetic orders.", "r²SCAN puts the filled 5f levels of plutonium too high and the empty ones too low, so the real gap may be much wider than r²SCAN's.", "r²SCAN can choose the wrong magnetic order, or give one to a crystal that really has none."], "caution": "Some of these results are doubtful; see the notes after them.", "structure": {"cell": {"a": 7.009, "c": 20.133}, "sites": [["Cu", "18f", 0.0029, 0.351, 0.125], ["Pu", "6c", 0, 0, 0.3336], ["Se", "18f", 0.0013, 0.3248, 0.915]], "relaxed_in": "r²SCAN", "starting_structure": "a calculated one from the Alexandria database"}, "values": {"refractive_index_at_long_wavelengths": 2.96, "electronic_permittivity": 8.76, "refractive_index_at_589_nm": 3.61, "refractive_index_at_589_nm_by_polarisation": {"across c": 3.55, "along c": 3.72}, "birefringence_at_long_wavelengths": 0.078, "birefringence_at_589_nm": 0.353, "abbe_number": null, "onset_of_direct_absorption_at_1_per_μm_eV": 1.8, "onset_above_band_gap_eV": 0.24, "onset_of_direct_absorption_at_10_per_μm_eV": 2.23, "direct_absorption_at_589_nm_per_μm": 5.2, "efficiency_of_an_ideal_solar_cell_0.5_μm_thick_by_direct_absorption_percent": 24.1}, "ground_state": {"method": "r²SCAN", "program": "dft", "energy_above_hull_meV_per_atom": 11, "magnetic_order": "antiferromagnetic"}, "notes_on_the_results": {"notes": ["Every transition is moved up by 1.28 eV, which makes the least direct gap 1.59 eV, as in HSE06. The band gap in HSE06 is 1.57 eV, and without phonons nothing is absorbed between the two.", "The transition across r²SCAN's least direct gap is forbidden or nearly so: its Kane energy 2|p|²/m is under 0.01 eV. The first transition at that point whose mean Kane energy is 1 eV or more lies 0.77 eV higher.", "Some polarisation reaches 1 per μm at 1.69 eV, and at 1.98 eV all of them do, a spread of 0.29 eV. By axis, it is first reached at 1.76 eV across c and 1.98 eV along c.", "Up to 9 eV, the mean ε₂, smoothed by 0.1 eV, has 5 peaks, of which the lowest in energy and the most prominent are 4.9 at 2.7 eV, 9.3 at 4.2 eV, 7.7 at 7.3 eV and 7.8 at 8.3 eV.", "Light of 589 nm lies above the direct gap, so the index there is the real part of a complex one, which we haven't tested and which can change fast with the wavelength. The mean index rises by 0.0721 from 656 to 486 nm, for an Abbe number of 36.2, which doesn't count, since the crystal absorbs at or near those wavelengths.", "Sunlight (AM1.5G) offers 26.7 mA/cm² above the band gap of 1.57 eV, of which a film 500 nm thick on a mirror, with no reflection at its front, absorbs 20.7. With only the radiative loss of a perfect absorber with that gap, a film's efficiency would be 24.1%. That is as uncertain as the absorption near the edge.", "The shift exceeds the gap that it corrects, so the strength of the absorption near the edge is uncertain. Where that absorption is strong, the index is uncertain too, even at long wavelengths. In a magnet one shift for all transitions is crude, and those within an ion's own shell, which colour many such crystals, are missing. Its magnetic order, with its orbitals, has less symmetry than the given structure, and so adds to any difference between polarisations. Domains, or warmth, would average that part out. With Pu, spin–orbit coupling could lower the edge by anything from almost nothing to about 1.2 eV, and no value from this spectrum is corrected for that. If p, d or f levels of Pu form a band edge, spin–orbit coupling mixes them, which can brighten a weak or forbidden transition, though not one that parity forbids, and can shrink the spread between polarisations. r²SCAN misplaces the f levels of Pu, so the transitions from or to them are unreliable.", "The order of its spins splits polarisations that the given structure makes alike, so the spread of the onsets is unsure, and the birefringence may owe something to that order.", "The remaining notes are on the crystal's structure and ground state.", "The ground state's moments on plutonium are the spins alone, without the orbital moments that spin–orbit coupling brings. The real moments on plutonium, and their order, may be quite different, or they may vanish.", "In its magnetic order, a distortion strains the crystal by up to 0.9% and shifts atoms by up to 0.07 Å, which is averaged out in the structure that is given.", "The ground state's band edges weren't searched for again with spin–orbit coupling, so its gap with that may be too wide."]}, "run_times": {"this_property": ["HSE06 single point with band energies, 2 runs (28 atoms, 18 k-points, bands at 9 k-points, spin-polarised): 35 to 46 min each on 32 vCPUs.", "PBEsol+U single point, with its SCF unconverged, 2 runs (28 atoms, 6 k-points, spin-polarised): 10 to 14 min each on 4 vCPUs (Intel Xeon).", "PBEsol+U single point (28 atoms, 6 k-points, spin-polarised): 4.3 min on 16 vCPUs (AMD EPYC).", "PBEsol+U search for the lowest filling of the orbitals, with its SCF unconverged (28 atoms, 6 k-points, spin-polarised, light settings): 6.2 min on 4 vCPUs (Intel Xeon).", "r²SCAN single point with independent-particle optics, 2 runs (28 atoms, 100 k-points, spin-polarised): 76 min (1 k-point for the optics, 82 empty bands) and 2.8 h (157 empty bands, k·p interpolation between the k-points) on 16 vCPUs (Intel Xeon).", "Together these used 111 vCPU-hours."]}}